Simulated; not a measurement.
{"formula": "HoAu2", "space_group": "I4/mmm", "property": "relaxed structure and ground state", "method": {"name": "vdW-DF-cx", "program": "VASP 6.6.1", "in_general": "The crystal is relaxed with density functional theory in VASP, a plane-wave PAW code, using vdW-DF-cx, a nonlocal van der Waals functional, with spin. DFT starts from a learned potential's guess (PET-MAD or PET-OMat) where that lies near the starting structure, and from the starting structure too where the guess goes far. A few collinear magnetic orders are tried wherever a moment survives, and the relaxation keeps the starting symmetry unless such an order lowers it. All this is at 0 K, for perfectly ordered crystals, without zero-point energy, spin–orbit coupling or a Hubbard U. VASP gives the energies, forces and stresses, and our own optimiser moves the atoms and the cell, with the stress corrected for the finite cutoff.", "caveats": ["Holding 4f in the core can leave false steps in formation energy against La and Lu, which keep it in the valence. We haven't measured them in vdW-DF-cx. A frozen 4f shell overstates the lanthanides' contraction. In our r²SCAN tests against measured cells, insulators' volumes were typically 2% too large with Pr or Nd and 1 to 2% too small with Dy to Tm, against 0.5% too large with Y, La or Lu.", "Our PAW files hold the 4f electrons of Ho in the core, as those of a trivalent ion, so its 4f moments and levels are left out unless a method treats that shell by name."]}, "notes": ["Ho is calculated as trivalent, with its 4f electrons held in the core, so their moment and levels are left out.", "Holding 4f in the core can leave false steps in formation energy against La and Lu, which keep it in the valence. We haven't measured them in vdW-DF-cx. A frozen 4f shell overstates the lanthanides' contraction. In our r²SCAN tests against measured cells, insulators' volumes were typically 2% too large with Pr or Nd and 1 to 2% too small with Dy to Tm, against 0.5% too large with Y, La or Lu."], "structure": {"cell": {"a": 3.666, "c": 8.919}, "sites": [["Ho", "2a", 0, 0, 0], ["Au", "4e", 0, 0, 0.3346]], "relaxed_in": "vdW-DF-cx", "starting_structure": "a measured one from the Crystallography Open Database", "before_relaxation": {"space_group": "I4/mmm", "cell": {"a": 3.677, "c": 8.94}, "sites": [["Ho", "2a", 0, 0, 0], ["Au", "4e", 0, 0, 0.333]]}}, "values": {"volume_Å3_per_atom": 19.97, "density_g_per_cm3": 15.49, "formation_energy_eV_per_atom": -0.918, "band_gap_eV": 0.0, "magnetic_order_without_4f_moments": "none"}, "measured": ["Measured at an unlisted temperature: a = 3.677 Å and c = 8.940 Å (Atoji, The Journal of Chemical Physics, 1972; COD 1510419). The relaxed volume is 0.8% smaller. In the measured cell, the relaxed fractional coordinates put every atom within 0.02 Å of its measured place."], "notes_on_the_results": {"notes": ["Relaxed HoAu₂: space group I4/mmm, 3 atoms in the primitive cell, 19.97 Å³ per atom, 15.49 g/cm³", "Neighbours: Ho has 10 Au at 2.98 Å and 4 Ho at 3.67 Å. Au has 5 Au (1 at 2.95 and 4 at 3.00 Å) and 5 Ho at 2.98 Å.", "Formation energy: −0.918 eV per atom, from hcp Ho (space group P6_3/mmc) and fcc Au (space group Fm-3m).", "Magnetism: no moments. No lower state came from starting with parallel spins. Ho's 4f moment is left out, since its 4f electrons are held in the core.", "Band gap (vdW-DF-cx): none, so it is a metal. The density of states at the Fermi level, averaged over about 0.1 eV, is 0.34 per eV per atom."]}, "run_times": {"this_calculation": ["VASP, vdW-DF-cx single point, 3 runs (3 atoms, light settings): from 19 s (75 k-points, spin-polarised) to 41 s (400 k-points, spin-polarised) on 16 vCPUs (AMD EPYC), summing to 82 s.", "The learned potential PET-OMat, finite-difference Hessian to precondition DFT's relaxation, 2 runs (3 atoms): 9 to 10 s each on 4 vCPUs (AMD EPYC).", "VASP, vdW-DF-cx relaxation, 2 runs (3 atoms): 99 s (400 k-points, 4 steps) and 2.3 min (1,944 k-points, 3 steps) on 16 vCPUs.", "VASP, vdW-DF-cx single point with band energies (3 atoms, 864 k-points, bands at 172 k-points): 53 s on 16 vCPUs (AMD EPYC).", "Together these used 1.7 vCPU-hours."]}}